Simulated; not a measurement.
{"material": "amorphous Si₀.₇Nb₀.₃O₁.₈₄N₀.₂ on 4H-SiC", "family": "amorphous insulators on GaN and silicon carbide", "design": {"channel": "4H-SiC", "host": "Si", "guest": "Nb", "share": 0.3, "nitrogen": 0.1}, "what": "one periodic stack of amorphous Si₀.₇Nb₀.₃O₁.₈₄N₀.₂ and 4H-SiC(0001), with two interfaces", "formula": "Nb10C120H24N8O73Si144", "method": "Quenched from the melt with the learned potential PET-MAD, and partly relaxed in r²SCAN with the channel's inner planes held. The barriers use this stack's line-up, HSE06 edges for the channel, and dielectric-dependent PBE0 edges for the vibrating glass. The channel is two mirrored halves, whose backs are capped with hydrogen and face each other across a gap.", "check_against_measurements": {"summary": "Barriers for holes were compared with 18 photoemission values from three groups, mostly of simple oxides on GaN. A change of insulator within one group's values was 0.63 eV off, against 1.03 eV for predicting no change, but among the metal oxides alone it was hardly better than predicting no change. Barriers for electrons failed the same check (1.6 eV off, no better than no change), and oxynitrides, the interface's own dipole and the other properties are unchecked.", "properties": {"barrier for holes": {"bar": "missed, with an error in a change of 0.63 eV, where 0.5 was allowed and predicting no change gives 1.03", "least_change_taken_as_resolved": "0.65 eV"}}, "failed": {"barrier for electrons": "an error in a change of 1.63 eV, against a bar of 0.50 and 1.60 for predicting no change"}}, "known_limit": "Against 12 measured cases on GaN and SiC, ten of this method's conduction edges were within about 0.8 eV, as often high as low. MgO's was about 3 eV too low, and that of an oxide of Al and Ti 1.5 eV too high. So a change in the barrier for electrons between insulators was no better than predicting none.", "caveats": ["By our own rule, a cell is partly crystallised if its cations' strongest Bragg peak is over half a perfect crystal's. Glassy ones have 0.15 to 0.4 of it, and some lie between.", "The hybrid's gaps of these glasses can miss those of real films by about 2 eV either way. Silica's is 9.9 eV against a measured 8.9 (Afanas'ev and Stesmans, 2000), and MgO's barriers on GaN are 2.3 eV for holes and 0.1 for electrons, against a measured 1.2 and 2.8 (Supardan and colleagues, 2019)."], "against_photoemission": "This very pair wasn't compared. In the check's SiO₂ on 4H-SiC, the insulator's conduction edge over the channel's valence edge is 0.13 eV above one group's measured value, and the barrier for holes is 0.88 eV above one group's measured value. Nitrogen moves the valence edge, and this design may miss by another amount.", "quench_ps": 13.8, "partly_crystallised": false, "strongest_bragg_peak_of_the_cations": 0.258, "barriers_ev": {"electrons": 0.422, "holes": 2.358}, "r2scan_gap_at_one_k_point_ev": 1.893, "largest_force_left_ev_angstrom": 0.054, "structure_from_learned_potential": {"lattice_angstrom": [[9.228, 5.328, 0.0], [-9.228, 5.328, 0.0], [0.0, 0.0, 46.912]], "sites_fractional": [["Si", 0.9993, 0.5019, 0.5837], ["Si", 0.1699, 0.8378, 0.5855], ["Si", 0.0034, 0.0007, 0.5851], ["Si", 0.1631, 0.3325, 0.5839], ["Si", 0.3362, 0.6712, 0.5827], ["Si", 0.3287, 0.1699, 0.5859], ["Si", 0.5005, 0.5067, 0.5841], ["Si", 0.6681, 0.8378, 0.5826], ["Si", 0.4986, 0.0036, 0.5825], ["Si", 0.6678, 0.3382, 0.584], ["Si", 0.8385, 0.6723, 0.5836], ["Si", 0.8333, 0.1748, 0.5856], ["C", 0.1682, 0.6694, 0.5717], ["C", 0.3324, 0.0047, 0.5708], ["C", 0.1649, 0.1678, 0.5704], ["C", 0.3319, 0.5021, 0.571], ["C", 0.5007, 0.8366, 0.5693], ["C", 0.4992, 0.3372, 0.5725], ["C", 0.6695, 0.6702, 0.5705], ["C", 0.8364, 0.0064, 0.5727], ["C", 0.6664, 0.1699, 0.5708], ["C", 0.8341, 0.5038, 0.5702], ["C", 0.0042, 0.8367, 0.5706], ["C", 0.9992, 0.3359, 0.5704], ["Si", 0.1668, 0.6672, 0.5307], ["Si", 0.3324, 0.001, 0.5307], ["Si", 0.1661, 0.1663, 0.5306], ["Si", 0.3328, 0.5002, 0.5304], ["Si", 0.4999, 0.8336, 0.5297], ["Si", 0.4996, 0.3338, 0.5312], ["Si", 0.6673, 0.6669, 0.5303], ["Si", 0.8344, 0.0019, 0.5311], ["Si", 0.6669, 0.1673, 0.5305], ["Si", 0.8334, 0.5006, 0.5303], ["Si", 0.0014, 0.8343, 0.5306], ["Si", 0.9995, 0.3333, 0.5305], ["C", 0.1667, 0.5, 0.5172], ["C", 0.3333, 0.8333, 0.5172], ["C", 0.1667, 1.0, 0.5172], ["C", 0.3333, 0.3333, 0.5172], ["C", 0.5, 0.6667, 0.5172], ["C", 0.5, 0.1667, 0.5172], ["C", 0.6667, 0.5, 0.5172], ["C", 0.8333, 0.8333, 0.5172], ["C", 0.6667, 1.0, 0.5172], ["C", 0.8333, 0.3333, 0.5172], ["C", 0.0, 0.6667, 0.5172], ["C", 0.0, 0.1667, 0.5172], ["Si", 0.1667, 0.5, 0.4768], ["Si", 0.3333, 0.8333, 0.4768], ["Si", 0.1667, 1.0, 0.4768], ["Si", 0.3333, 0.3333, 0.4768], ["Si", 0.5, 0.6667, 0.4768], ["Si", 0.5, 0.1667, 0.4768], ["Si", 0.6667, 0.5, 0.4768], ["Si", 0.8333, 0.8333, 0.4768], ["Si", 0.6667, 1.0, 0.4768], ["Si", 0.8333, 0.3333, 0.4768], ["Si", 0.0, 0.6667, 0.4768], ["Si", 0.0, 0.1667, 0.4768], ["C", 0.1667, 0.6667, 0.4634], ["C", 0.3333, 0.0, 0.4634], ["C", 0.1667, 0.1667, 0.4634], ["C", 0.3333, 0.5, 0.4634], ["C", 0.5, 0.8333, 0.4634], ["C", 0.5, 0.3333, 0.4634], ["C", 0.6667, 0.6667, 0.4634], ["C", 0.8333, 0.0, 0.4634], ["C", 0.6667, 0.1667, 0.4634], ["C", 0.8333, 0.5, 0.4634], ["C", 0.0, 0.8333, 0.4634], ["C", 0.0, 0.3333, 0.4634], ["Si", 0.1667, 0.6667, 0.4231], ["Si", 0.3333, 0.0, 0.4231], ["Si", 0.1667, 0.1667, 0.4231], ["Si", 0.3333, 0.5, 0.4231], ["Si", 0.5, 0.8333, 0.4231], ["Si", 0.5, 0.3333, 0.4231], ["Si", 0.6667, 0.6667, 0.4231], ["Si", 0.8333, 0.0, 0.4231], ["Si", 0.6667, 0.1667, 0.4231], ["Si", 0.8333, 0.5, 0.4231], ["Si", 0.0, 0.8333, 0.4231], ["Si", 0.0, 0.3333, 0.4231], ["C", 1.0, 0.5, 0.4098], ["C", 0.1667, 0.8333, 0.4098], ["C", 0.0, 0.0, 0.4098], ["C", 0.1667, 0.3333, 0.4098], ["C", 0.3333, 0.6667, 0.4098], ["C", 0.3333, 0.1667, 0.4098], ["C", 0.5, 0.5, 0.4098], ["C", 0.6667, 0.8333, 0.4098], ["C", 0.5, 1.0, 0.4098], ["C", 0.6667, 0.3333, 0.4098], ["C", 0.8333, 0.6667, 0.4098], ["C", 0.8333, 0.1667, 0.4098], ["Si", 1.0, 0.5, 0.3695], ["Si", 0.1667, 0.8333, 0.3695], ["Si", 0.0, 0.0, 0.3695], ["Si", 0.1667, 0.3333, 0.3695], ["Si", 0.3333, 0.6667, 0.3695], ["Si", 0.3333, 0.1667, 0.3695], ["Si", 0.5, 0.5, 0.3695], ["Si", 0.6667, 0.8333, 0.3695], ["Si", 0.5, 1.0, 0.3695], ["Si", 0.6667, 0.3333, 0.3695], ["Si", 0.8333, 0.6667, 0.3695], ["Si", 0.8333, 0.1667, 0.3695], ["C", 0.1667, 0.6667, 0.356], ["C", 0.3333, 0.0, 0.356], ["C", 0.1667, 0.1667, 0.356], ["C", 0.3333, 0.5, 0.356], ["C", 0.5, 0.8333, 0.356], ["C", 0.5, 0.3333, 0.356], ["C", 0.6667, 0.6667, 0.356], ["C", 0.8333, 0.0, 0.356], ["C", 0.6667, 0.1667, 0.356], ["C", 0.8333, 0.5, 0.356], ["C", 0.0, 0.8333, 0.356], ["C", 0.0, 0.3333, 0.356], ["H", 0.1667, 0.6667, 0.3332], ["H", 0.3333, 0.0, 0.3332], ["H", 0.1667, 0.1667, 0.3332], ["H", 0.3333, 0.5, 0.3332], ["H", 0.5, 0.8333, 0.3332], ["H", 0.5, 0.3333, 0.3332], ["H", 0.6667, 0.6667, 0.3332], ["H", 0.8333, 0.0, 0.3332], ["H", 0.6667, 0.1667, 0.3332], ["H", 0.8333, 0.5, 0.3332], ["H", 0.0, 0.8333, 0.3332], ["H", 0.0, 0.3333, 0.3332], ["Si", 0.9979, 0.5073, 0.9997], ["Si", 0.1723, 0.8397, 0.9996], ["Si", 0.9964, 0.9981, 0.9992], ["Si", 0.1692, 0.335, 0.9997], ["Si", 0.3327, 0.6694, 0.0023], ["Si", 0.3367, 0.1647, 0.9984], ["Si", 0.4981, 0.5047, 0.0004], ["Si", 0.666, 0.8358, 0.001], ["Si", 0.4957, 0.0032, 0.9993], ["Si", 0.6686, 0.3403, 0.999], ["Si", 0.8326, 0.6691, 0.0022], ["Si", 0.8386, 0.1746, 0.9982], ["C", 0.1654, 0.6699, 0.0133], ["C", 0.3336, 0.0028, 0.0149], ["C", 0.1664, 0.1656, 0.0115], ["C", 0.3319, 0.5007, 0.0145], ["C", 0.5008, 0.8375, 0.0133], ["C", 0.4998, 0.3363, 0.012], ["C", 0.6651, 0.6689, 0.0144], ["C", 0.8339, 0.0055, 0.0129], ["C", 0.6689, 0.1712, 0.0113], ["C", 0.8324, 0.5025, 0.0146], ["C", 0.0019, 0.8363, 0.0134], ["C", 0.0029, 0.3396, 0.0123], ["Si", 0.166, 0.6672, 0.0537], ["Si", 0.3332, 0.0005, 0.054], ["Si", 0.1666, 0.1659, 0.0529], ["Si", 0.3328, 0.4996, 0.0541], ["Si", 0.5004, 0.8345, 0.0537], ["Si", 0.4999, 0.3335, 0.053], ["Si", 0.666, 0.6667, 0.0542], ["Si", 0.8336, 0.0015, 0.0534], ["Si", 0.6672, 0.1676, 0.0527], ["Si", 0.833, 0.5001, 0.0541], ["Si", 0.001, 0.8344, 0.0536], ["Si", 0.0005, 0.3345, 0.0532], ["C", 0.1667, 0.5, 0.067], ["C", 0.3333, 0.8333, 0.067], ["C", 0.1667, 1.0, 0.067], ["C", 0.3333, 0.3333, 0.067], ["C", 0.5, 0.6667, 0.067], ["C", 0.5, 0.1667, 0.067], ["C", 0.6667, 0.5, 0.067], ["C", 0.8333, 0.8333, 0.067], ["C", 0.6667, 1.0, 0.067], ["C", 0.8333, 0.3333, 0.067], ["C", 0.0, 0.6667, 0.067], ["C", 0.0, 0.1667, 0.067], ["Si", 0.1667, 0.5, 0.1073], ["Si", 0.3333, 0.8333, 0.1073], ["Si", 0.1667, 1.0, 0.1073], ["Si", 0.3333, 0.3333, 0.1073], ["Si", 0.5, 0.6667, 0.1073], ["Si", 0.5, 0.1667, 0.1073], ["Si", 0.6667, 0.5, 0.1073], ["Si", 0.8333, 0.8333, 0.1073], ["Si", 0.6667, 1.0, 0.1073], ["Si", 0.8333, 0.3333, 0.1073], ["Si", 0.0, 0.6667, 0.1073], ["Si", 0.0, 0.1667, 0.1073], ["C", 0.1667, 0.6667, 0.1208], ["C", 0.3333, 0.0, 0.1208], ["C", 0.1667, 0.1667, 0.1208], ["C", 0.3333, 0.5, 0.1208], ["C", 0.5, 0.8333, 0.1208], ["C", 0.5, 0.3333, 0.1208], ["C", 0.6667, 0.6667, 0.1208], ["C", 0.8333, 0.0, 0.1208], ["C", 0.6667, 0.1667, 0.1208], ["C", 0.8333, 0.5, 0.1208], ["C", 0.0, 0.8333, 0.1208], ["C", 0.0, 0.3333, 0.1208], ["Si", 0.1667, 0.6667, 0.161], ["Si", 0.3333, 0.0, 0.161], ["Si", 0.1667, 0.1667, 0.161], ["Si", 0.3333, 0.5, 0.161], ["Si", 0.5, 0.8333, 0.161], ["Si", 0.5, 0.3333, 0.161], ["Si", 0.6667, 0.6667, 0.161], ["Si", 0.8333, 0.0, 0.161], ["Si", 0.6667, 0.1667, 0.161], ["Si", 0.8333, 0.5, 0.161], ["Si", 0.0, 0.8333, 0.161], ["Si", 0.0, 0.3333, 0.161], ["C", 1.0, 0.5, 0.1743], ["C", 0.1667, 0.8333, 0.1743], ["C", 0.0, 0.0, 0.1743], ["C", 0.1667, 0.3333, 0.1743], ["C", 0.3333, 0.6667, 0.1743], ["C", 0.3333, 0.1667, 0.1743], ["C", 0.5, 0.5, 0.1743], ["C", 0.6667, 0.8333, 0.1743], ["C", 0.5, 1.0, 0.1743], ["C", 0.6667, 0.3333, 0.1743], ["C", 0.8333, 0.6667, 0.1743], ["C", 0.8333, 0.1667, 0.1743], ["Si", 1.0, 0.5, 0.2147], ["Si", 0.1667, 0.8333, 0.2147], ["Si", 0.0, 0.0, 0.2147], ["Si", 0.1667, 0.3333, 0.2147], ["Si", 0.3333, 0.6667, 0.2147], ["Si", 0.3333, 0.1667, 0.2147], ["Si", 0.5, 0.5, 0.2147], ["Si", 0.6667, 0.8333, 0.2147], ["Si", 0.5, 1.0, 0.2147], ["Si", 0.6667, 0.3333, 0.2147], ["Si", 0.8333, 0.6667, 0.2147], ["Si", 0.8333, 0.1667, 0.2147], ["C", 0.1667, 0.6667, 0.2281], ["C", 0.3333, 0.0, 0.2281], ["C", 0.1667, 0.1667, 0.2281], ["C", 0.3333, 0.5, 0.2281], ["C", 0.5, 0.8333, 0.2281], ["C", 0.5, 0.3333, 0.2281], ["C", 0.6667, 0.6667, 0.2281], ["C", 0.8333, 0.0, 0.2281], ["C", 0.6667, 0.1667, 0.2281], ["C", 0.8333, 0.5, 0.2281], ["C", 0.0, 0.8333, 0.2281], ["C", 0.0, 0.3333, 0.2281], ["H", 0.1667, 0.6667, 0.2509], ["H", 0.3333, 0.0, 0.2509], ["H", 0.1667, 0.1667, 0.2509], ["H", 0.3333, 0.5, 0.2509], ["H", 0.5, 0.8333, 0.2509], ["H", 0.5, 0.3333, 0.2509], ["H", 0.6667, 0.6667, 0.2509], ["H", 0.8333, 0.0, 0.2509], ["H", 0.6667, 0.1667, 0.2509], ["H", 0.8333, 0.5, 0.2509], ["H", 0.0, 0.8333, 0.2509], ["H", 0.0, 0.3333, 0.2509], ["O", 0.8304, 0.2047, 0.6204], ["N", 0.4052, 0.8644, 0.6671], ["O", 0.5533, 0.467, 0.7665], ["O", 0.9805, 0.4863, 0.6185], ["O", 0.0037, 0.9712, 0.8842], ["N", 0.3002, 0.7764, 0.8725], ["Si", 0.5154, 0.6853, 0.6326], ["Si", 0.8303, 0.5217, 0.9516], ["O", 0.8379, 0.8035, 0.6686], ["Si", 0.3448, 0.8548, 0.6339], ["O", 0.7186, 0.0629, 0.6844], ["N", 0.828, 0.6703, 0.9651], ["Si", 0.1696, 0.0625, 0.8954], ["O", 0.0376, 0.8956, 0.7219], ["N", 0.1774, 0.3357, 0.9622], ["N", 0.8122, 0.7711, 0.7582], ["O", 0.4204, 0.3567, 0.864], ["Si", 0.819, 0.8165, 0.9532], ["O", 0.554, 0.6141, 0.8301], ["Si", 0.3156, 0.8788, 0.7333], ["O", 0.3103, 0.1755, 0.62], ["O", 0.4571, 0.8059, 0.8269], ["O", 0.6727, 0.3306, 0.8797], ["Nb", 0.3272, 0.5179, 0.9439], ["O", 0.186, 0.2304, 0.8997], ["Si", 0.4709, 0.6806, 0.8111], ["O", 0.408, 0.4864, 0.9097], ["O", 0.3886, 0.5886, 0.745], ["O", 0.6497, 0.825, 0.6172], ["O", 0.1927, 0.8535, 0.9651], ["Nb", 0.5033, 0.2832, 0.785], ["O", 0.9638, 0.9698, 0.9639], ["O", 0.635, 0.7039, 0.7147], ["O", 0.9917, 0.1462, 0.6679], ["O", 0.8816, 0.1143, 0.9047], ["O", 0.1948, 0.3331, 0.7616], ["O", 0.7655, 0.8401, 0.8526], ["O", 0.3645, 0.6986, 0.6202], ["O", 0.9836, 0.2381, 0.7186], ["O", 0.3104, 0.9039, 0.7672], ["Si", 0.8081, 0.4987, 0.8834], ["Nb", 0.5465, 0.8732, 0.6891], ["O", 0.4785, 0.515, 0.9655], ["O", 0.6913, 0.3735, 0.9643], ["O", 0.1091, 0.5149, 0.7582], ["Si", 0.4237, 0.8404, 0.9017], ["O", 0.0131, 0.9858, 0.6199], ["Nb", 0.1626, 0.5706, 0.8846], ["O", 0.9892, 0.6702, 0.6694], ["O", 0.5765, 0.7571, 0.7839], ["O", 0.5915, 0.8816, 0.895], ["O", 0.3237, 0.674, 0.9156], ["O", 0.6902, 0.3465, 0.6187], ["Si", 0.2348, 0.9485, 0.792], ["Si", 0.9159, 0.9195, 0.7384], ["O", 0.155, 0.321, 0.6183], ["O", 0.2335, 0.4595, 0.8667], ["Si", 0.9097, 0.7382, 0.7829], ["Si", 0.7243, 0.6814, 0.8399], ["O", 0.3316, 0.6634, 0.9676], ["Si", 0.0333, 0.5952, 0.7424], ["O", 0.1673, 0.7303, 0.7262], ["O", 0.1966, 0.1757, 0.7181], ["O", 0.2954, 0.0887, 0.8723], ["O", 0.3466, 0.1465, 0.9642], ["O", 0.9519, 0.625, 0.7687], ["O", 0.4962, 0.5375, 0.6186], ["Nb", 0.014, 0.2524, 0.9333], ["O", 0.4821, 0.9859, 0.6171], ["Si", 0.2506, 0.5035, 0.766], ["O", 0.8177, 0.6818, 0.8124], ["O", 0.3113, 0.1253, 0.7904], ["O", 0.9141, 0.5109, 0.7172], ["N", 0.1831, 0.8322, 0.6227], ["O", 0.3088, 0.3341, 0.6686], ["O", 0.5641, 0.3051, 0.8237], ["N", 0.5502, 0.7013, 0.6674], ["O", 0.0635, 0.8834, 0.7891], ["Nb", 0.4939, 0.222, 0.8599], ["O", 0.9734, 0.5196, 0.965], ["O", 0.7574, 0.5957, 0.8651], ["O", 0.2003, 0.0051, 0.9241], ["O", 0.2603, 0.8884, 0.8217], ["O", 0.5969, 0.2172, 0.7674], ["Si", 0.8856, 0.1105, 0.6948], ["O", 0.9963, 0.0659, 0.7576], ["Si", 0.324, 0.994, 0.9467], ["Si", 0.0941, 0.2113, 0.739], ["O", 0.7901, 0.8028, 0.9192], ["O", 0.8707, 0.1987, 0.9629], ["O", 0.4018, 0.9601, 0.9178], ["O", 0.8279, 0.5297, 0.9173], ["O", 0.8626, 0.6912, 0.6183], ["Si", 0.6859, 0.6788, 0.6831], ["O", 0.3163, 0.0086, 0.7148], ["O", 0.838, 0.9612, 0.7132], ["O", 0.1485, 0.007, 0.671], ["O", 0.4601, 0.8706, 0.7252], ["N", 0.0903, 0.4343, 0.9182], ["Si", 0.1783, 0.0246, 0.7057], ["O", 0.6814, 0.8268, 0.9662], ["O", 0.835, 0.3846, 0.6665], ["O", 0.7153, 0.5419, 0.6858], ["O", 0.4717, 0.0012, 0.9657], ["Nb", 0.5908, 0.6483, 0.7535], ["Si", 0.834, 0.3517, 0.6328], ["Si", 0.8622, 0.5256, 0.6854], ["O", 0.4954, 0.0462, 0.8511], ["Nb", 0.9973, 0.8219, 0.6464], ["O", 0.3138, 0.5549, 0.7986], ["Si", 0.3751, 0.879, 0.8427], ["Nb", 0.7992, 0.9245, 0.8899], ["O", 0.971, 0.5298, 0.8733], ["Si", 0.3136, 0.3814, 0.8841], ["Nb", 0.1782, 0.2036, 0.6478]]}, "structure_after_r2scan": {"lattice_angstrom": [[9.228, 5.328, 0.0], [-9.228, 5.328, 0.0], [0.0, 0.0, 46.912]], "sites_fractional": [["Si", 0.9984, 0.4978, 0.5836], ["Si", 0.1699, 0.8338, 0.5855], ["Si", 0.0029, 0.9964, 0.5852], ["Si", 0.1627, 0.3288, 0.5843], ["Si", 0.3359, 0.6676, 0.5825], ["Si", 0.3288, 0.1662, 0.5859], ["Si", 0.5003, 0.5032, 0.5839], ["Si", 0.6672, 0.8343, 0.5827], ["Si", 0.4983, 0.0003, 0.5825], ["Si", 0.6674, 0.3347, 0.584], ["Si", 0.8381, 0.6683, 0.5832], ["Si", 0.8328, 0.1705, 0.5853], ["C", 0.1675, 0.6657, 0.5717], ["C", 0.3324, 0.0018, 0.5709], ["C", 0.1648, 0.1648, 0.5706], ["C", 0.3314, 0.4988, 0.571], ["C", 0.5005, 0.8338, 0.5694], ["C", 0.4992, 0.3343, 0.5725], ["C", 0.6693, 0.6675, 0.5705], ["C", 0.8358, 0.0027, 0.5728], ["C", 0.6658, 0.1666, 0.5707], ["C", 0.8335, 0.5005, 0.5701], ["C", 0.0039, 0.8334, 0.5705], ["C", 0.9995, 0.3328, 0.5705], ["Si", 0.1666, 0.6664, 0.5307], ["Si", 0.3323, 0.0005, 0.5308], ["Si", 0.166, 0.1657, 0.5307], ["Si", 0.3325, 0.4995, 0.5305], ["Si", 0.4999, 0.8333, 0.5298], ["Si", 0.4997, 0.3332, 0.5312], ["Si", 0.6673, 0.6664, 0.5304], ["Si", 0.8344, 0.0012, 0.5312], ["Si", 0.6666, 0.1666, 0.5305], ["Si", 0.8332, 0.5001, 0.5303], ["Si", 0.0015, 0.8338, 0.5305], ["Si", 0.9997, 0.3327, 0.5306], ["C", 0.1667, 0.5, 0.5172], ["C", 0.3333, 0.8333, 0.5172], ["C", 0.1667, 1.0, 0.5172], ["C", 0.3333, 0.3333, 0.5172], ["C", 0.5, 0.6667, 0.5172], ["C", 0.5, 0.1667, 0.5172], ["C", 0.6667, 0.5, 0.5172], ["C", 0.8333, 0.8333, 0.5172], ["C", 0.6667, 1.0, 0.5172], ["C", 0.8333, 0.3333, 0.5172], ["C", 0.0, 0.6667, 0.5172], ["C", 0.0, 0.1667, 0.5172], ["Si", 0.1667, 0.5, 0.4768], ["Si", 0.3333, 0.8333, 0.4768], ["Si", 0.1667, 1.0, 0.4768], ["Si", 0.3333, 0.3333, 0.4768], ["Si", 0.5, 0.6667, 0.4768], ["Si", 0.5, 0.1667, 0.4768], ["Si", 0.6667, 0.5, 0.4768], ["Si", 0.8333, 0.8333, 0.4768], ["Si", 0.6667, 1.0, 0.4768], ["Si", 0.8333, 0.3333, 0.4768], ["Si", 0.0, 0.6667, 0.4768], ["Si", 0.0, 0.1667, 0.4768], ["C", 0.1667, 0.6667, 0.4634], ["C", 0.3333, 0.0, 0.4634], ["C", 0.1667, 0.1667, 0.4634], ["C", 0.3333, 0.5, 0.4634], ["C", 0.5, 0.8333, 0.4634], ["C", 0.5, 0.3333, 0.4634], ["C", 0.6667, 0.6667, 0.4634], ["C", 0.8333, 0.0, 0.4634], ["C", 0.6667, 0.1667, 0.4634], ["C", 0.8333, 0.5, 0.4634], ["C", 0.0, 0.8333, 0.4634], ["C", 0.0, 0.3333, 0.4634], ["Si", 0.1667, 0.6667, 0.4231], ["Si", 0.3333, 0.0, 0.4231], ["Si", 0.1667, 0.1667, 0.4231], ["Si", 0.3333, 0.5, 0.4231], ["Si", 0.5, 0.8333, 0.4231], ["Si", 0.5, 0.3333, 0.4231], ["Si", 0.6667, 0.6667, 0.4231], ["Si", 0.8333, 0.0, 0.4231], ["Si", 0.6667, 0.1667, 0.4231], ["Si", 0.8333, 0.5, 0.4231], ["Si", 0.0, 0.8333, 0.4231], ["Si", 0.0, 0.3333, 0.4231], ["C", 1.0, 0.5, 0.4098], ["C", 0.1667, 0.8333, 0.4098], ["C", 0.0, 0.0, 0.4098], ["C", 0.1667, 0.3333, 0.4098], ["C", 0.3333, 0.6667, 0.4098], ["C", 0.3333, 0.1667, 0.4098], ["C", 0.5, 0.5, 0.4098], ["C", 0.6667, 0.8333, 0.4098], ["C", 0.5, 1.0, 0.4098], ["C", 0.6667, 0.3333, 0.4098], ["C", 0.8333, 0.6667, 0.4098], ["C", 0.8333, 0.1667, 0.4098], ["Si", 1.0, 0.5, 0.3695], ["Si", 0.1667, 0.8333, 0.3695], ["Si", 0.0, 0.0, 0.3695], ["Si", 0.1667, 0.3333, 0.3695], ["Si", 0.3333, 0.6667, 0.3695], ["Si", 0.3333, 0.1667, 0.3695], ["Si", 0.5, 0.5, 0.3695], ["Si", 0.6667, 0.8333, 0.3695], ["Si", 0.5, 1.0, 0.3695], ["Si", 0.6667, 0.3333, 0.3695], ["Si", 0.8333, 0.6667, 0.3695], ["Si", 0.8333, 0.1667, 0.3695], ["C", 0.1667, 0.6667, 0.356], ["C", 0.3333, 0.0, 0.356], ["C", 0.1667, 0.1667, 0.356], ["C", 0.3333, 0.5, 0.356], ["C", 0.5, 0.8333, 0.356], ["C", 0.5, 0.3333, 0.356], ["C", 0.6667, 0.6667, 0.356], ["C", 0.8333, 0.0, 0.356], ["C", 0.6667, 0.1667, 0.356], ["C", 0.8333, 0.5, 0.356], ["C", 0.0, 0.8333, 0.356], ["C", 0.0, 0.3333, 0.356], ["H", 0.1667, 0.6667, 0.3332], ["H", 0.3333, 0.0, 0.3332], ["H", 0.1667, 0.1667, 0.3332], ["H", 0.3333, 0.5, 0.3332], ["H", 0.5, 0.8333, 0.3332], ["H", 0.5, 0.3333, 0.3332], ["H", 0.6667, 0.6667, 0.3332], ["H", 0.8333, 0.0, 0.3332], ["H", 0.6667, 0.1667, 0.3332], ["H", 0.8333, 0.5, 0.3332], ["H", 0.0, 0.8333, 0.3332], ["H", 0.0, 0.3333, 0.3332], ["Si", 0.9972, 0.5034, 0.9998], ["Si", 0.1714, 0.8357, 0.9998], ["Si", 0.9956, 0.9944, 0.9994], ["Si", 0.1677, 0.3302, 0.0001], ["Si", 0.3316, 0.6655, 0.002], ["Si", 0.3352, 0.1605, 0.9984], ["Si", 0.4972, 0.5007, 0.0007], ["Si", 0.6659, 0.8322, 0.001], ["Si", 0.4955, 0.0001, 0.9994], ["Si", 0.6675, 0.3365, 0.9993], ["Si", 0.8322, 0.6651, 0.0023], ["Si", 0.8376, 0.1708, 0.9985], ["C", 0.1649, 0.6665, 0.0134], ["C", 0.3332, 0.9995, 0.015], ["C", 0.1656, 0.1617, 0.0117], ["C", 0.3311, 0.4977, 0.0146], ["C", 0.5002, 0.8342, 0.0129], ["C", 0.4986, 0.3326, 0.0121], ["C", 0.6648, 0.6657, 0.0144], ["C", 0.8333, 0.0022, 0.0129], ["C", 0.6682, 0.1679, 0.0113], ["C", 0.8319, 0.4991, 0.0147], ["C", 0.0013, 0.833, 0.0134], ["C", 0.002, 0.3364, 0.0124], ["Si", 0.1659, 0.6666, 0.0537], ["Si", 0.3331, 1.0, 0.054], ["Si", 0.1663, 0.165, 0.053], ["Si", 0.3326, 0.4991, 0.0542], ["Si", 0.5002, 0.8338, 0.0535], ["Si", 0.4996, 0.3328, 0.053], ["Si", 0.6659, 0.666, 0.0541], ["Si", 0.8334, 0.0009, 0.0534], ["Si", 0.667, 0.1669, 0.0527], ["Si", 0.833, 0.4997, 0.0542], ["Si", 0.001, 0.8339, 0.0536], ["Si", 0.0004, 0.3341, 0.0532], ["C", 0.1667, 0.5, 0.067], ["C", 0.3333, 0.8333, 0.067], ["C", 0.1667, 1.0, 0.067], ["C", 0.3333, 0.3333, 0.067], ["C", 0.5, 0.6667, 0.067], ["C", 0.5, 0.1667, 0.067], ["C", 0.6667, 0.5, 0.067], ["C", 0.8333, 0.8333, 0.067], ["C", 0.6667, 1.0, 0.067], ["C", 0.8333, 0.3333, 0.067], ["C", 0.0, 0.6667, 0.067], ["C", 0.0, 0.1667, 0.067], ["Si", 0.1667, 0.5, 0.1073], ["Si", 0.3333, 0.8333, 0.1073], ["Si", 0.1667, 1.0, 0.1073], ["Si", 0.3333, 0.3333, 0.1073], ["Si", 0.5, 0.6667, 0.1073], ["Si", 0.5, 0.1667, 0.1073], ["Si", 0.6667, 0.5, 0.1073], ["Si", 0.8333, 0.8333, 0.1073], ["Si", 0.6667, 1.0, 0.1073], ["Si", 0.8333, 0.3333, 0.1073], ["Si", 0.0, 0.6667, 0.1073], ["Si", 0.0, 0.1667, 0.1073], ["C", 0.1667, 0.6667, 0.1208], ["C", 0.3333, 0.0, 0.1208], ["C", 0.1667, 0.1667, 0.1208], ["C", 0.3333, 0.5, 0.1208], ["C", 0.5, 0.8333, 0.1208], ["C", 0.5, 0.3333, 0.1208], ["C", 0.6667, 0.6667, 0.1208], ["C", 0.8333, 0.0, 0.1208], ["C", 0.6667, 0.1667, 0.1208], ["C", 0.8333, 0.5, 0.1208], ["C", 0.0, 0.8333, 0.1208], ["C", 0.0, 0.3333, 0.1208], ["Si", 0.1667, 0.6667, 0.161], ["Si", 0.3333, 0.0, 0.161], ["Si", 0.1667, 0.1667, 0.161], ["Si", 0.3333, 0.5, 0.161], ["Si", 0.5, 0.8333, 0.161], ["Si", 0.5, 0.3333, 0.161], ["Si", 0.6667, 0.6667, 0.161], ["Si", 0.8333, 0.0, 0.161], ["Si", 0.6667, 0.1667, 0.161], ["Si", 0.8333, 0.5, 0.161], ["Si", 0.0, 0.8333, 0.161], ["Si", 0.0, 0.3333, 0.161], ["C", 1.0, 0.5, 0.1743], ["C", 0.1667, 0.8333, 0.1743], ["C", 0.0, 0.0, 0.1743], ["C", 0.1667, 0.3333, 0.1743], ["C", 0.3333, 0.6667, 0.1743], ["C", 0.3333, 0.1667, 0.1743], ["C", 0.5, 0.5, 0.1743], ["C", 0.6667, 0.8333, 0.1743], ["C", 0.5, 1.0, 0.1743], ["C", 0.6667, 0.3333, 0.1743], ["C", 0.8333, 0.6667, 0.1743], ["C", 0.8333, 0.1667, 0.1743], ["Si", 1.0, 0.5, 0.2147], ["Si", 0.1667, 0.8333, 0.2147], ["Si", 0.0, 0.0, 0.2147], ["Si", 0.1667, 0.3333, 0.2147], ["Si", 0.3333, 0.6667, 0.2147], ["Si", 0.3333, 0.1667, 0.2147], ["Si", 0.5, 0.5, 0.2147], ["Si", 0.6667, 0.8333, 0.2147], ["Si", 0.5, 1.0, 0.2147], ["Si", 0.6667, 0.3333, 0.2147], ["Si", 0.8333, 0.6667, 0.2147], ["Si", 0.8333, 0.1667, 0.2147], ["C", 0.1667, 0.6667, 0.2281], ["C", 0.3333, 0.0, 0.2281], ["C", 0.1667, 0.1667, 0.2281], ["C", 0.3333, 0.5, 0.2281], ["C", 0.5, 0.8333, 0.2281], ["C", 0.5, 0.3333, 0.2281], ["C", 0.6667, 0.6667, 0.2281], ["C", 0.8333, 0.0, 0.2281], ["C", 0.6667, 0.1667, 0.2281], ["C", 0.8333, 0.5, 0.2281], ["C", 0.0, 0.8333, 0.2281], ["C", 0.0, 0.3333, 0.2281], ["H", 0.1667, 0.6667, 0.2509], ["H", 0.3333, 0.0, 0.2509], ["H", 0.1667, 0.1667, 0.2509], ["H", 0.3333, 0.5, 0.2509], ["H", 0.5, 0.8333, 0.2509], ["H", 0.5, 0.3333, 0.2509], ["H", 0.6667, 0.6667, 0.2509], ["H", 0.8333, 0.0, 0.2509], ["H", 0.6667, 0.1667, 0.2509], ["H", 0.8333, 0.5, 0.2509], ["H", 0.0, 0.8333, 0.2509], ["H", 0.0, 0.3333, 0.2509], ["O", 0.829, 0.1971, 0.6201], ["N", 0.4075, 0.8556, 0.6669], ["O", 0.553, 0.4415, 0.7653], ["O", 0.9782, 0.4799, 0.6183], ["O", 0.0034, 0.9566, 0.8838], ["N", 0.305, 0.7619, 0.8718], ["Si", 0.5146, 0.6786, 0.6325], ["Si", 0.8292, 0.5149, 0.9516], ["O", 0.8362, 0.7901, 0.6682], ["Si", 0.3453, 0.8485, 0.6338], ["O", 0.7186, 0.0504, 0.6854], ["N", 0.8282, 0.6644, 0.9651], ["Si", 0.1702, 0.0505, 0.8945], ["O", 0.0328, 0.8714, 0.7212], ["N", 0.1754, 0.3275, 0.9627], ["N", 0.8087, 0.7464, 0.7577], ["O", 0.4266, 0.3435, 0.8657], ["Si", 0.8189, 0.8101, 0.9532], ["O", 0.5502, 0.594, 0.8305], ["Si", 0.3109, 0.8526, 0.7328], ["O", 0.3105, 0.1676, 0.6201], ["O", 0.4578, 0.788, 0.8253], ["O", 0.6743, 0.3127, 0.8792], ["Nb", 0.3239, 0.5073, 0.9443], ["O", 0.1871, 0.2171, 0.899], ["Si", 0.4689, 0.6586, 0.8105], ["O", 0.4044, 0.4735, 0.9104], ["O", 0.384, 0.5613, 0.7446], ["O", 0.648, 0.8192, 0.6174], ["O", 0.1922, 0.8471, 0.9654], ["Nb", 0.4986, 0.2557, 0.7834], ["O", 0.963, 0.9645, 0.9639], ["O", 0.6331, 0.6811, 0.7141], ["O", 0.9895, 0.1284, 0.6681], ["O", 0.8805, 0.0969, 0.9055], ["O", 0.19, 0.308, 0.7624], ["O", 0.7651, 0.8217, 0.8523], ["O", 0.364, 0.6928, 0.6202], ["O", 0.9818, 0.2162, 0.7194], ["O", 0.3031, 0.8717, 0.7669], ["Si", 0.8064, 0.4813, 0.8834], ["Nb", 0.5462, 0.8606, 0.6889], ["O", 0.4772, 0.509, 0.9658], ["O", 0.6903, 0.3681, 0.9646], ["O", 0.1053, 0.4908, 0.7577], ["Si", 0.4225, 0.8264, 0.9015], ["O", 0.0138, 0.9782, 0.62], ["Nb", 0.163, 0.5567, 0.8842], ["O", 0.9895, 0.6592, 0.6694], ["O", 0.5751, 0.7286, 0.7832], ["O", 0.5902, 0.8657, 0.8951], ["O", 0.3186, 0.6597, 0.9152], ["O", 0.6894, 0.3405, 0.6187], ["Si", 0.231, 0.9232, 0.7911], ["Si", 0.9113, 0.8947, 0.738], ["O", 0.1552, 0.315, 0.6188], ["O", 0.2364, 0.4467, 0.8664], ["Si", 0.9047, 0.7129, 0.7826], ["Si", 0.7217, 0.6623, 0.8397], ["O", 0.3269, 0.6542, 0.9673], ["Si", 0.0291, 0.5714, 0.7419], ["O", 0.1638, 0.7041, 0.7253], ["O", 0.1947, 0.152, 0.7188], ["O", 0.2929, 0.0726, 0.8709], ["O", 0.3426, 0.1387, 0.9643], ["O", 0.9475, 0.5995, 0.7685], ["O", 0.4958, 0.5313, 0.6185], ["Nb", 0.0126, 0.2399, 0.934], ["O", 0.4808, 0.9808, 0.6171], ["Si", 0.2464, 0.4792, 0.7658], ["O", 0.8116, 0.6571, 0.812], ["O", 0.3061, 0.0991, 0.7878], ["O", 0.9084, 0.4918, 0.7168], ["N", 0.1828, 0.825, 0.6228], ["O", 0.3022, 0.3175, 0.6697], ["O", 0.5523, 0.2797, 0.8226], ["N", 0.5496, 0.6898, 0.6672], ["O", 0.0591, 0.8562, 0.7893], ["Nb", 0.4935, 0.2049, 0.8596], ["O", 0.9722, 0.5132, 0.965], ["O", 0.7553, 0.5774, 0.865], ["O", 0.2035, 0.9974, 0.9235], ["O", 0.2638, 0.8736, 0.8213], ["O", 0.5939, 0.1879, 0.7671], ["Si", 0.8842, 0.092, 0.695], ["O", 0.9928, 0.0397, 0.7576], ["Si", 0.3235, 0.9859, 0.9468], ["Si", 0.091, 0.1865, 0.7394], ["O", 0.7901, 0.7913, 0.9192], ["O", 0.8688, 0.1915, 0.9631], ["O", 0.3981, 0.9431, 0.9182], ["O", 0.8246, 0.5163, 0.9173], ["O", 0.8628, 0.6829, 0.618], ["Si", 0.6845, 0.6637, 0.682], ["O", 0.3114, 0.9841, 0.715], ["O", 0.8345, 0.9405, 0.7131], ["O", 0.1482, 0.9908, 0.6708], ["O", 0.4571, 0.847, 0.7251], ["N", 0.0931, 0.4186, 0.9173], ["Si", 0.1748, 0.0021, 0.7055], ["O", 0.6828, 0.822, 0.9662], ["O", 0.835, 0.3715, 0.6662], ["O", 0.7143, 0.5267, 0.6847], ["O", 0.4724, 0.9992, 0.9657], ["Nb", 0.5866, 0.6211, 0.7524], ["Si", 0.8326, 0.3436, 0.6323], ["Si", 0.8624, 0.5127, 0.6848], ["O", 0.4982, 0.0296, 0.851], ["Nb", 0.9974, 0.8105, 0.6459], ["O", 0.3104, 0.5335, 0.7982], ["Si", 0.3792, 0.8631, 0.8419], ["Nb", 0.7996, 0.9105, 0.8896], ["O", 0.9692, 0.5127, 0.8735], ["Si", 0.3154, 0.3694, 0.8842], ["Nb", 0.1765, 0.1925, 0.6472]]}, "definitions": "The barrier for holes is the channel's valence edge less the insulator's, and that for electrons is the insulator's conduction edge less the channel's. By our own rule, the glass's valence edge passes over one filled level for every 20 anions, which in oxides usually puts it 0.2 to 0.7 eV under the highest, and with nitrogen can put it further. Its conduction edge passes over up to as many empty levels that are spread over fewer than ten atoms.", "run_times": ["r²SCAN and HSE06 on the channel's crystal (8 atoms): 8 s on 16 vCPUs (Intel Xeon).", "melt, quench and vibrations of the glass with PET-MAD, 6 runs (110 atoms): 2,064 to 2,409 s each on 4 vCPUs (AMD EPYC).", "r²SCAN relaxation of the glass in the DFT code, 6 runs (110 atoms): 165 to 883 s each on 16 vCPUs (AMD EPYC, Intel Xeon).", "levels of the glass in the DFT code, once with HSE06 and twice with dielectric-dependent PBE0, 6 runs (110 atoms): 174 to 503 s each on 16 vCPUs (AMD EPYC, Intel Xeon).", "melt and quench of the insulator on the channel with PET-MAD, 10 runs (283 atoms): 642 to 3,056 s each on 16 vCPUs (AMD EPYC, Intel Xeon).", "r²SCAN relaxation of the stack in the DFT code, 10 runs (379 atoms): 185 to 253 s each on 16 vCPUs (AMD EPYC)."]}